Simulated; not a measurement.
{"formula": "BaMnBiF", "space_group": "P4/nmm", "property": "refractive index and optical absorption", "method": {"name": "r²SCAN+rVV10 by independent particles, moved to HSE06's gap, without excitons, local fields, phonons or spin–orbit coupling", "program": "dft", "known_error": "We have no test on magnets, and in our tests on 54 other crystals with direct gaps over 1.2 eV, it missed the refractive index measured below the gap by 3% on average."}, "notes": ["Spin–orbit coupling, which is left out, may change the gap and this spectrum.", "The onsets share the error of HSE06's gap. In our tests on 44 magnetic insulators of 3d metals, HSE06 missed the measured gap, mostly an edge of absorption, by 0.7 eV on average, and was usually too wide.", "The remaining notes are on the crystal's structure and ground state.", "Without spin–orbit coupling, the gap in r²SCAN+rVV10 of a compound of Pb, Bi or Po can be far wider than the real one, as it is in PbTe and Bi₂Te₃.", "With spin–orbit coupling a gap in r²SCAN+rVV10 is usually too narrow, so it needn't be nearer the real one than the gap without.", "r²SCAN+rVV10 can choose the wrong magnetic order, or give one to a crystal that really has none."], "caution": "Some of these results are doubtful; see the notes after them.", "structure": {"origin_choice": 2, "cell": {"a": 4.528, "c": 9.777}, "sites": [["Ba", "2c", 0.25, 0.25, 0.358], ["Mn", "2a", 0.75, 0.25, 0], ["Bi", "2c", 0.25, 0.25, 0.8259], ["F", "2b", 0.75, 0.25, 0.5]], "relaxed_in": "r²SCAN+rVV10", "starting_structure": "a calculated one from the Open Quantum Materials Database"}, "values": {"refractive_index_at_long_wavelengths": 2.86, "electronic_permittivity": 8.19, "refractive_index_at_589_nm": 3.32, "refractive_index_at_589_nm_by_polarisation": {"across c": 3.4, "along c": 3.14}, "birefringence_at_long_wavelengths": 0.274, "birefringence_at_589_nm": 0.258, "abbe_number": null, "onset_of_direct_absorption_at_1_per_μm_eV": 1.44, "onset_above_band_gap_eV": 0.02, "onset_of_direct_absorption_at_10_per_μm_eV": 2.41, "direct_absorption_at_589_nm_per_μm": 3.0, "efficiency_of_an_ideal_solar_cell_0.5_μm_thick_by_direct_absorption_percent": 31.6}, "ground_state": {"method": "r²SCAN+rVV10", "program": "dft", "energy_above_hull_meV_per_atom": 0, "magnetic_order": "antiferromagnetic"}, "notes_on_the_results": {"notes": ["Every transition is moved up by 0.37 eV, which makes the least direct gap 1.42 eV, as in HSE06. That is also its band gap.", "The transition across r²SCAN+rVV10's least direct gap, at Γ, is allowed: its Kane energy 2|p|²/m is 1.60 eV, as a mean over polarisations (2.4 across c and 0.00 along c). That is summed over the 2 transitions within about 0.03 eV of the lowest.", "Some polarisation reaches 1 per μm at 1.43 eV, and at 2.18 eV all of them do, a spread of 0.76 eV. By axis, it is first reached at 1.43 eV across c and 2.18 eV along c.", "Up to 8 eV, the mean ε₂, smoothed, has peaks of 1.6 at 1.7 eV, 12 at 3.2 eV and 9.4 at 4.7 eV.", "Light of 589 nm lies above the direct gap, so the index there is the real part of a complex one, which we haven't tested and which can change fast with the wavelength. The mean index rises by 0.6654 from 656 to 486 nm, for an Abbe number of 3.5, which doesn't count, since the crystal absorbs at or near those wavelengths.", "Sunlight (AM1.5G) offers 32.2 mA/cm² above the band gap of 1.42 eV, of which a film 500 nm thick on a mirror, with no reflection at its front, absorbs 30.7. With only the radiative loss of a perfect absorber with that gap, a film's efficiency would be 31.6%.", "In a magnet one shift for all transitions is crude, and those within an ion's own shell, which colour many such crystals, are missing. With Bi, spin–orbit coupling could lower the edge by as much as 1.2 eV. If p, d or f levels of Bi form a band edge, spin–orbit coupling mixes them, which can shrink the spread between polarisations."]}, "run_times": {"this_property": ["HSE06 single point with band energies (8 atoms, 75 k-points, bands at 1 k-point, spin-polarised): 88 s on 16 vCPUs (AMD EPYC).", "PBEsol+U single point (8 atoms, 16 k-points, spin-polarised): 8 s on 4 vCPUs (AMD EPYC).", "HSE06 single point (8 atoms, 75 k-points, spin-polarised): 73 s on 16 vCPUs (AMD EPYC).", "r²SCAN+rVV10 single point with independent-particle optics, 2 runs (8 atoms, 192 k-points, spin-polarised): 70 s (1 k-point for the optics, 33 empty bands) and 11 min (57 empty bands) on 4 vCPUs (AMD EPYC).", "Together these used 92 vCPU-minutes."]}}